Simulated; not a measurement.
{"step": "AlH3F* + RuF4* → RuHF4* + AlH2F*", "face": "RuAl(100)", "about": "Part of a network of reactions for the thermal atomic layer deposition of RuAl on itself. The slab was cut from the crystal at rev-vdW-DF2's lattice (a = 2.993 Å), and is 8.8 Å thick, with its lowest 57% of atoms held and Al outermost. In rev-vdW-DF2 it had the lowest surface energy of 8 endings of 5 low-index faces that aren't polar, each in its smallest cell, at chemical potentials midway between those of the film's equilibria with its two neighbouring solids. In rev-vdW-DF2's tests of this slab with Cl, CO and an adatom, a finer k-mesh than the energies' moved an energy of adsorption by up to 0.02 eV (0.9%), a wider cell (where the site was the same) by 0.02 eV (0.9%), and more held layers by 0.02 eV (1.2%), where the percentages are of those energies' mean size.", "method": "Plane-wave PAW DFT in our DFT code. rev-vdW-DF2 made the structures and vibrations, from starts that learned potentials proposed, and r²SCAN+rVV10, optB88-vdW and RPBE are single points on those structures. optB88-vdW is close kin to rev-vdW-DF2, so their agreement shows little, and RPBE has no dispersion, so it binds large fragments too weakly. A star marks what is adsorbed. Each fragment is alone in its cell on a clean face, where a film that grows is crowded and rough. Energies are electronic, with no zero-point energy unless they say so. The slab is Al48Ru36, with its lowest 48 atoms held, in a cell of 1.07 nm² by 25 Å, with a dipole correction. Its k-mesh is 2×2 shifted for structures and 3×3 for energies, which are extrapolated from a Gaussian smearing of 0.2 eV. Each energy had a search for lower electronic states. rev-vdW-DF2's also tested for a magnet, and the other methods have spin only where it found one. Wavenumbers are with the slab held still, so by the reduced mass the stretch of a bond to one of its atoms is too low, by up to about half where that atom is much the lighter. Reactants and products are each at their lowest found, and apart, from runs that aren't among those timed here. Atoms count as bonded within 1.22 times the sum of their covalent radii plus 0.1 Å, and hollows of different stacking aren't told apart.", "search": "The learned potential PET-MAD began 36 scans and 80 guesses with the bonds half made, and refined the lowest, which it also tried at 24 other places. Another learned potential climbed from 32 copies of the lowest tops. DFT tried 2 of the lowest paths, and a lower one may exist. Moves between sites and conformers are taken to be faster than the step. One calculator jumped between all these structures, which is the likely cause of any warning on its trajectory's energy.", "known_errors": ["Against 15 barriers of small molecules on Ru, Rh, Ir and NiAl, derived from measurements (three are those of functionals that match molecular beams, one of them RPBE), the mean absolute error was 0.41 eV (46% of the mean size) in rev-vdW-DF2, 0.50 (55%) in r²SCAN+rVV10, 0.35 (39%) in optB88-vdW and 0.16 (18%) in RPBE. On average rev-vdW-DF2 put the 7 from the gas 0.56 eV (77%) too low, the 5 splittings on the surface 0.29 eV (31%) too low and the 3 recombinations 0.28 eV (22%) too high. In rev-vdW-DF2, 29 differences between them of over 0.2 eV (0.87 on average) were 58% off, and 86% had the right sign. So rev-vdW-DF2 missed our pass mark (0.2 eV and 25%, with differences under 50% off and 85% right in sign). RPBE met it. Trends between faces are barely tested. No measured case had a halogen, a precursor or a large ligand, or was on Mo or a silicide.", "In all 26 whole reactions that were checked against tabulated enthalpies (of metal halides, carbonyls and RuO₄), all four methods put the way from the gaseous precursor to the film too far uphill, by a mean 1.6 to 1.9 eV a molecule (47% to 57% of the mean size). Their spread doesn't show this error, and how it's shared among the steps is unknown.", "A random 162 steps were searched again on PET-MAD alone, about three times as hard and from another seed. In rev-vdW-DF2 its top was over 0.1 eV lower (about 14% of a typical barrier) in 24, and that much higher in 11. Only 10 of the lower ones were converged saddles that lead to the products, and those were at most 0.5 eV lower.", "As a test of the program alone, VASP made r²SCAN+rVV10 single points on the same structures for 1099 steps of smaller fragments without spin. Its barriers differed from our DFT code's by a mean 0.004 eV (0.6% of their mean size), and by at most 0.03."], "outcome": "The top is a saddle that was converged on DFT's forces, with a negative curvature along its mode. DFT relaxations from its two sides gave the structures before and after it. Those could stop at 0.05 eV/Å, so either may be a shelf and no true minimum.", "top_above_the_reactants_eV": {"rev-vdW-DF2": 1.76, "r²SCAN+rVV10": 1.94, "optB88-vdW": 1.64, "RPBE": 1.89, "range": "0.30 eV, 17% of their mean size (0.30 eV without RPBE)"}, "reaction_energy_eV": {"rev-vdW-DF2": 0.85, "r²SCAN+rVV10": 0.94, "optB88-vdW": 0.83, "RPBE": 0.79, "range": "0.15 eV, 18% of their mean size (0.11 eV without RPBE)", "signs": "agree"}, "rates": {"about": "By transition-state theory, at kT/h over the highest in free energy of the top and the two sides, with no tunnelling, diffusion or count of equivalent paths. Where two fragments meet, a constant is per site, and is to be multiplied by both coverages. The adsorbate's atoms vibrate harmonically on a rigid slab, with imaginary modes and those under 50 cm⁻¹ raised to that, which understates the entropy of what is loosely bound.", "°C": [200, 300, 400], "forward": {"rev-vdW-DF2_zero_point_change_to_the_top_eV": -0.05, "rev-vdW-DF2_prefactor_over_the_top_at_300_°C_per_s": "2.0e+13", "log10_rate_constant_per_s": {"rev-vdW-DF2": [-5.0, -1.7, 0.6], "r²SCAN+rVV10": [-6.9, -3.3, -0.7], "optB88-vdW": [-3.7, -0.7, 1.5], "RPBE": [-6.3, -2.8, -0.4], "range": [3.2, 2.6, 2.2], "range_without_RPBE": [3.2, 2.6, 2.2]}}, "backward": {"rev-vdW-DF2_zero_point_change_to_the_top_eV": -0.04, "rev-vdW-DF2_prefactor_over_the_top_at_300_°C_per_s": "6.4e+12", "log10_rate_constant_per_s": {"rev-vdW-DF2": [3.5, 5.1, 6.3], "r²SCAN+rVV10": [2.6, 4.4, 5.7], "optB88-vdW": [4.5, 6.0, 7.0], "RPBE": [1.5, 3.5, 4.9], "range": [3.0, 2.5, 2.1], "range_without_RPBE": [1.9, 1.6, 1.3]}}}, "in_rev-vdW-DF2": {"apart": {"AlH3F*": "Al to 4 Al and 1 Ru; F to 1 Al; H to 1 Al (×3)", "RuF4*": "Ru to 4 Al and 1 Ru; F to 1 Al (×4)", "AlH2F*": "Al to 4 Al and 1 Ru; F to 1 Al; H to 1 Al", "RuHF4*": "Ru to 4 Al; F to 1 Al (×4)"}, "along_the_path": {"before": {"eV_against_the_top_on_the_structures_mesh": -0.93, "parting_Al1–H4_Å": 1.58, "forming_H4–Ru6_Å": 6.16, "bonded": "Al to 2 Al; F to 1 Al (×5); H to 1 Al (×2); Ru to 4 Al and 1 Ru"}, "top": {"eV_against_the_top_on_the_structures_mesh": 0.0, "parting_Al1–H4_Å": 1.68, "forming_H4–Ru6_Å": 2.13, "bonded": "F to 1 Al (×5); H to 1 Al; Ru to 4 Al and 1 Ru"}, "after": {"eV_against_the_top_on_the_structures_mesh": -0.9, "parting_Al1–H4_Å": 3.37, "forming_H4–Ru6_Å": 1.6, "bonded": "Al to 2 Al; F to 1 Al (×5); H to 1 Al; Ru to 4 Al"}}, "at_the_top": {"bonds_to_the_slab_Å": {"F2–Al(s)": [1.89], "H5–Al(s)": [1.69], "Ru6–Al(s)": [2.6, 2.67, 2.88, 2.92], "Ru6–Ru(s)": [3.11], "F7–Al(s)": [1.86], "F8–Al(s)": [1.79], "F9–Al(s)": [1.79], "F10–Al(s)": [1.78]}, "own_bonds_Å": {"Al1–F2": 1.88, "Al1–H3": 1.59, "Al1–H4": 1.68, "Al1–H5": 1.81, "Al1–Ru6": 3.15, "Al1–F7": 2.09, "Ru6–F7": 2.24, "Ru6–F8": 2.13, "Ru6–F9": 2.1, "Ru6–F10": 2.12}, "bader_charge_e": -3.68, "bader_charges_e": {"Al1": 2.33, "F2": -0.95, "Ru6": 0.43, "F7": -0.9, "F8": -0.83, "F9": -0.81, "F10": -0.82}, "work_function_eV": {"clean": 3.36, "with_it": 4.87}, "d_band_centre_of_the_bonded_atoms_when_clean_eV": -1.24, "largest_move_of_a_slab_atom_Å": 0.2, "wavenumbers_cm-1": "97i 71 83 118 122 148 170 176 195 202 216 260 290 323 342 349 373 411 431 439 455 464 521 751 782 897 931 1425 1630 1868", "structure_Å": "Al1 0.00 0.00 2.89; F2 0.11 1.65 2.01; H3 -0.97 0.10 4.14; H4 1.55 -0.37 3.41; H5 -1.43 -0.31 1.82; Ru6 2.70 -1.26 1.86; F7 0.52 -1.77 1.91; F8 3.01 -3.37 1.95; F9 4.78 -1.01 1.91; F10 2.75 0.85 1.80; Al(s) 0.02 2.17 0.19; Al(s) -1.65 -0.28 0.14; Ru(s) 2.93 -1.51 -1.23; Al(s) 2.50 0.60 0.06; Al(s) 5.01 -1.07 0.14; Al(s) 0.81 -1.89 0.07; Al(s) 3.30 -3.58 0.19"}}, "run_times": ["a search for a fragment's poses with the learned potential PET-MAD (89 atoms): 183 s on 16 vCPUs (Intel Xeon).", "a search for a step's saddles with the learned potential PET-MAD (94 atoms): 3,378 s on 16 vCPUs (AMD EPYC).", "rev-vdW-DF2 search for a saddle and its ends in our DFT code, with the learned potential PET-MAD choosing the steps (94 atoms): 1,092 s on 16 vCPUs (AMD EPYC).", "rev-vdW-DF2 relaxation of a slab in our DFT code (84 atoms): 28 s on 16 vCPUs (AMD EPYC).", "rev-vdW-DF2 single point on a slab in our DFT code, with a search for lower electronic states, 3 runs (84 to 94 atoms): 19 to 881 s each on 16 vCPUs (AMD EPYC, Intel Xeon).", "r²SCAN+rVV10 single point on a slab in our DFT code, with a search for lower electronic states, 2 runs (84 to 94 atoms): 89 to 145 s each on 16 vCPUs (AMD EPYC).", "optB88-vdW single point on a slab in our DFT code, with a search for lower electronic states, 2 runs (84 to 94 atoms): 33 to 42 s each on 16 vCPUs (AMD EPYC).", "RPBE single point on a slab in our DFT code, with a search for lower electronic states, 2 runs (84 to 94 atoms): 21 to 41 s each on 16 vCPUs (AMD EPYC).", "searches for saddles and their ends with a learned potential, and not DFT (94 atoms): 58 s on one shared H100.", "rev-vdW-DF2 force constants of an adsorbate by finite differences in our DFT code, 2 runs (94 atoms): 290 to 336 s each on 16 vCPUs (AMD EPYC)."]}